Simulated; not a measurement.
{"formula": "CdSb2", "space_group": "I4_122", "property": "Pockels effect", "method": {"name": "r²SCAN perturbation theory for χ⁽²⁾, the Raman tensors and the Born charges, and r²SCAN+rVV10 finite displacements for the vibrations at Γ, in a clamped cell at 0 K and at low optical frequency", "program": "The DFT code, with our own scripts for combining those by Veithen, Gonze and Ghosez's formula", "known_error": "The error of these figures isn't known, since our tests against measurement counted no such run."}, "notes": ["If spin–orbit coupling, which this response leaves out, makes the real gap narrower than r²SCAN's is without it, the electrons' response is probably larger, and if it closes or inverts the gap these values don't hold."], "caution": "Some of these results are doubtful; see the notes after them.", "structure": {"cell": {"a": 8.652, "c": 5.04}, "sites": [["Cd", "4a", 0, 0, 0], ["Sb", "8f", 0.4569, 0.25, 0.125]], "relaxed_in": "r²SCAN+rVV10", "starting_structure": "a calculated one from the Alexandria database"}, "values": {"largest_r_pm_per_V": null, "largest_n3r_pm_per_V": null, "largest_n3r_over_the_permittivity_along_the_field_pm_per_V": null}, "ground_state": {"method": "r²SCAN+rVV10", "program": "dft", "energy_above_hull_meV_per_atom": 20, "magnetic_order": "none"}, "notes_on_the_results": {"notes": ["This run failed a check, so its figures are only in these notes, as calculated, and aren't given as values. In r²SCAN+rVV10 the gap is only 0.18 eV, under our limit of 0.3 eV, below which a response of third order may be far off. In r²SCAN+rVV10 the least direct gap is only 0.53 eV, under our limit of 0.7 eV, below which a response of third order depends strongly on the gap, and may not be converged.", "The electrons' response keeps r²SCAN's own gap, which is about 0.4 eV on its k-mesh, though a mesh can miss the band edges. The cell is clamped, as above its acoustic resonances, so the part that a piezoelectric strain adds is left out.", "r in pm/V, with its electrons' and its ions' parts in brackets, and x, y and z along a, b and c: r₄₁ = −0.76 (0.00, −0.76), and symmetry gives the rest.", "The largest coefficient for any polarisation of the light and direction of the field is 0.76 pm/V, for light polarised at θ = 45° from z, at any φ, and a field at θ = 90° and at the light's φ plus 90°. The clamped permittivity along that field is 27.2.", "Of that coefficient, taken as positive, the electrons give 0.00 pm/V and the ions +0.76. The ions' largest parts come from the vibrations at 167 cm⁻¹ (−0.63 pm/V, with its kinetic energy 96% on Sb), 136 cm⁻¹ (+0.50 pm/V, with 78% on Sb and 22% on Cd) and 96 cm⁻¹ (+0.48 pm/V, with 86% on Cd and 14% on Sb).", "The electrons' refractive index n at low frequency is 4.245 for light polarised across c and 4.420 along it. A field E changes the refractive index n by −n³rE/2.", "The product n³r reaches 61.4 pm/V, for about the same light and field as r.", "The ratio of n³r to the clamped permittivity along the field reaches 2.26 pm/V, for about the same light and field as r.", "The remaining notes are on the crystal's structure and ground state.", "In r²SCAN+rVV10, a gap as narrow as this crystal's is often half the real one, or less."]}, "run_times": {"this_property": ["r²SCAN DFPT Raman tensors and χ⁽²⁾ with their ground state (6 atoms, 45 k-points, 360-point k-mesh for the density and further k-points of its own for the field's response): 9.7 min on 16 vCPUs (AMD EPYC).", "r²SCAN+rVV10 finite-difference Γ-point phonons with their ground state (6 atoms, 180 k-points): 34 s on 16 vCPUs (AMD EPYC).", "r²SCAN DFPT permittivity and Born charges with their ground state (6 atoms, 180 k-points, 1,215-point k-mesh for the density and further k-points of its own for the field's response): 44 s on 16 vCPUs (AMD EPYC).", "Together these used 2.9 vCPU-hours."]}}